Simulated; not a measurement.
{"formula": "Mg3Pd4Al", "space_group": "I4/mmm", "property": "relaxed structure and formation energy", "method": {"name": "r²SCAN", "program": "dft", "known_error": "On alloys and other crystals with few anions or none in our tests, it missed measured formation enthalpies by 0.05 eV per atom and volumes by 1.5% on average. Its competing phases and elements may have used any of our builds. Put on one zero, their energies agreed within 0.13 meV per atom in nine of ten, but about one magnetic run in fifty ended in another state."}, "notes": ["A learned potential took the relaxation's first steps, and DFT finished it. No distortion of lower symmetry was looked for, except any that an order of spins or orbitals brings, so the crystal may be unstable against one.", "The hull is built from a list of measured and predicted phases of these elements, in the same method. Most of those were relaxed by a learned potential and then loosely by DFT, which in a few left the potential's cell as it was.", "In our tests the cohesive energies of 22 transition metals missed by 0.4 eV per atom on average, and a compound carries its elements' errors in proportion.", "The states at the Fermi level are averaged over about 0.1 eV.", "A label such as Mg1 counts that element's sites, in the structure's order.", "The formation energy is relative to hcp Mg, fcc Pd (ferromagnetic in r²SCAN, unlike the real metal; the moments lower that metal by about 10 meV per Pd atom) and fcc Al.", "Our list of phases has no other structure of this formula, so none was compared."], "values": {"formation_energy_eV_per_atom": -0.78, "energy_above_hull_meV_per_atom": 0, "cohesive_energy_eV_per_atom": 3.92, "band_gap_eV": 0.0, "states_at_fermi_level_per_eV_per_atom": 0.37, "unenhanced_sommerfeld_coefficient_mJ_per_K2_per_mol_of_atoms": 0.87, "density_g_per_cm3": 7.15, "volume_Å3_per_atom": 15.26, "magnetic_order": "none", "dimensions_of_bonding": 3, "is_polar": false, "nearest_neighbours_Å": {"Mg–Pd": 2.67, "Pd–Al": 2.67}, "neighbours": {"Mg1": "8 Pd at 2.67 Å, 4 Al at 3.10 Å and 2 Mg at 3.18 Å", "Mg2": "8 Pd (4 at 2.74 and 4 at 2.75 Å), 5 Mg (4 at 3.10 and 1 at 3.18 Å) and 1 Al at 3.17 Å", "Pd": "6 Mg (2 at 2.67, 2 at 2.74 and 2 at 2.75 Å), 2 Al at 2.67 Å and 5 Pd (1 at 3.03 and 4 at 3.10 Å)", "Al": "8 Pd at 2.67 Å and 6 Mg (4 at 3.10 and 2 at 3.17 Å)"}, "lowest_mixture_of_other_formulas": [{"formula": "Mg5Pd6Al", "space_group": "Immm", "share_of_atoms": 0.75, "formation_energy_eV_per_atom": -0.761, "structure_is_from": "Alexandria"}, {"formula": "MgPd2Al", "space_group": "P4/mmm", "share_of_atoms": 0.25, "formation_energy_eV_per_atom": -0.838, "structure_is_from": "Alexandria"}], "energy_above_that_mixture_meV_per_atom": 0}, "structure": {"cell": {"a": 4.387, "c": 12.689}, "sites": [["Mg", "2a", 0, 0, 0], ["Mg", "4e", 0, 0, 0.2505], ["Pd", "8g", 0, 0.5, 0.1195], ["Al", "2b", 0, 0, 0.5]], "relaxed_in": "r²SCAN", "before_relaxation": {"source": "a calculated one from the Alexandria database", "space_group": "I4/mmm", "cell": {"a": 4.429, "c": 12.775}, "sites": [["Mg", "2a", 0, 0, 0], ["Mg", "4e", 0, 0, 0.2506], ["Pd", "8g", 0, 0.5, 0.1194], ["Al", "2b", 0, 0, 0.5]]}}, "notes_on_the_results": {"notes": ["The relaxed crystal is itself among the listed phases, one from Alexandria.", "No lower state came from starting with parallel spins."]}, "run_times": {"relaxation_and_ground_state": ["The learned potential PET-MAD, first guess at the structure, which DFT may not use (8 atoms): 12 s on 4 vCPUs (AMD EPYC).", "r²SCAN single point, 5 runs (8 atoms): from 6 s (256 k-points, light settings) to 13 s (800 k-points) on 4 vCPUs (AMD EPYC), summing to 47 s.", "r²SCAN relaxation (8 atoms, 288 k-points, 14 steps): 27 s on 4 vCPUs (AMD EPYC).", "r²SCAN relaxation (8 atoms, 800 k-points, 9 steps): 9 s on 16 vCPUs (AMD EPYC).", "r²SCAN single point with band energies (8 atoms, 400 k-points, bands at 172 k-points): 20 s on 4 vCPUs (AMD EPYC).", "Together these used 9.5 vCPU-minutes."]}}